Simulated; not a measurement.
{"material": "NiAl(110) on ZrO₂(001) (tetragonal zirconia structure)", "family": "metal films on oxides and halides", "design": {"metal": "NiAl(110)", "substrate": "t-ZrO2(001)"}, "interface": "NiAl(110) on ZrO₂(001) (tetragonal zirconia structure)", "metal_structure": "caesium chloride", "model": "A clean film on a clean face, at 0 K. It is strained to a common cell with at least six of its atoms to a layer, and never to a smaller one or a multiple of that, even where the two lattices match, so it usually meets the face at many different sites. The work of adhesion is the work to part them, or twice the metal's surface energy if that is less. The contact angle follows from it by the Young–Dupré equation.", "method": "r²SCAN+rVV10 with PAW at 450 eV, in the DFT code. The learned potential PET-MAD searched for the face's reconstruction and the film's placing, and DFT relaxed the lowest that it found, with the ceramic's lower half held and the film's outer layers rigid. There is no dipole correction. Each material's crystal and surface energy, and an insulator's band edges, were calculated once beforehand, and aren't among this design's timed runs.", "check_against_measurements": {"summary": "The work of adhesion was compared with published wetting, mostly read at second hand (Harding 1970, Ogino 1973, Li 1992, Gladkikh 2015, and others). Nearly all is of liquid drops, whose works were divided by 0.78, the median ratio of the liquids' measured tensions to the calculated surface energies. On 46 pairs, changes were 0.73 J/m² off, against 0.84 for predicting none, but changes of substrate alone were no better than predicting none, and Fe, Co and Ni on silica came out about 1 J/m² too low. So the least change is supported only for a change of metal. A single contact angle, fitted to all pairs, does better, at 0.60. Pairs that reacted in the laboratory were left out, though some are allowed here, such as Ti on MgO. The angle was not scored, and the height and the barrier are unchecked. Three pairs that were found later, on Y₂O₃ and BaTiO₃, were missed by 0.4 to 0.6 J/m², and leave those figures nearly as they are. Only 16 of the listed crystals were compared, so the rest are unchecked, as are films of Sb, Bi and compounds.", "properties": {"work of adhesion": {"bar": "missed, with an error in a change of 0.73 J/m² where at most 0.45 was allowed, and 73% of signs right where 80% were needed", "least_change_taken_as_resolved": "0.8 J/m²"}}, "failed": {"a work of adhesion's change between two substrates": "an error in a change of 0.68 J/m², against a bar of 0.45 and 0.60 for predicting no change"}}, "known_limit": "The work to part is the strained film's, while the metal's surface energy is the unstrained one. The contact angle, the cap on the work of adhesion and any interface energy therefore mix the two, and may be biased where the strain changes the film's area by over 5%, as it does in this cell. The size of that bias wasn't calculated.", "warnings": ["The film is perfectly ordered, and none of its elements is let gather at a face. Its contact angle is only formal."], "work_of_adhesion_J_per_m2": 0.91, "work_to_part_J_per_m2": 0.91, "work_to_part_before_sides_relax_J_per_m2": 1.63, "work_to_part_by_PET_MAD_J_per_m2": 0.61, "given_back_as_sides_relax_J_per_m2": {"film": 0.18, "ceramic": 0.54}, "contact_angle_degrees": 123, "metal_surface_energy_J_per_m2": 2.0, "ceramic_surface_energy_mean_of_both_faces_J_per_m2": 1.67, "first_layer_above_highest_ceramic_atom_angstrom": 2.0, "first_layer_to_nearest_ceramic_atom": {"Al–O": {"least_angstrom": 1.86, "mean_angstrom": 2.28, "film_atoms": 6, "film_atoms_near_the_least": 4, "near_means_within_angstrom": 0.35}, "Al–Zr": {"least_angstrom": 3.14, "mean_angstrom": 3.25, "film_atoms": 6, "film_atoms_near_the_least": 6, "near_means_within_angstrom": 0.35}, "Ni–O": {"least_angstrom": 2.03, "mean_angstrom": 2.81, "film_atoms": 6, "film_atoms_near_the_least": 1, "near_means_within_angstrom": 0.35}, "Ni–Zr": {"least_angstrom": 2.9, "mean_angstrom": 3.38, "film_atoms": 6, "film_atoms_near_the_least": 2, "near_means_within_angstrom": 0.35}}, "in_the_top_angstrom_of_a_cell_of_the_bare_face": "1 O and 1 Zr", "area_angstrom2": 64.6, "film_principal_strains": [-0.0057, -0.0626], "angle_as_laid_between_film_shortest_in_plane_bond_and_face_shortest_repeat_degrees": 7.1, "k_mesh": [3, 3, 1], "electron_barrier_with_HSE06_edges_eV": 1.03, "ceramic_HSE06_gap_on_its_mesh_eV": 5.71, "barrier_range_over_the_middle_atoms_eV": 0.4, "barrier_definition": "The bulk's HSE06 conduction edge, lined up on the electrostatic potential at the slab's middle atoms, less the slab's r²SCAN+rVV10 Fermi level. The range is the span of those atoms' line-ups. That span is between single sites of a thin, relaxed slab, and isn't the mean's error. In 173 test designs the innermost atoms alone moved the mean by at most about 0.25 eV.", "bulk_HSE06_and_r2SCAN_edges_seconds_on_16_CPUs": 43, "crystals": ["NiAl is indexed in Pm-3m, with a = 2.857 Å, as DFT relaxed it. It started from the Crystallography Open Database's entry 9008802, which PET-MAD relaxed first."], "structure_relaxed_by_PET_MAD": {"cell_angstrom": [[3.593, 7.187, 0.0], [-7.187, 3.593, 0.0], [0.0, 0.0, 29.163]], "elements": ["O", "O", "O", "O", "O", "Zr", "Zr", "Zr", "Zr", "Zr", "O", "O", "O", "O", "O", "O", "O", "O", "O", "O", "Zr", "Zr", "Zr", "Zr", "Zr", "O", "O", "O", "O", "O", "O", "O", "O", "O", "O", "Zr", "Zr", "Zr", "Zr", "Zr", "O", "O", "O", "O", "O", "O", "O", "O", "O", "O", "Zr", "Zr", "Zr", "Zr", "Zr", "O", "O", "O", "O", "O", "Al", "Al", "Al", "Al", "Al", "Al", "Ni", "Ni", "Ni", "Ni", "Ni", "Ni", "Al", "Al", "Al", "Al", "Al", "Al", "Ni", "Ni", "Ni", "Ni", "Ni", "Ni", "Al", "Al", "Al", "Al", "Al", "Al", "Ni", "Ni", "Ni", "Ni", "Ni", "Ni", "Al", "Al", "Al", "Al", "Al", "Al", "Ni", "Ni", "Ni", "Ni", "Ni", "Ni"], "positions_angstrom": [[-1.832, 3.592, 5.5], [-1.832, 7.185, 5.5], [-5.426, 3.592, 5.5], [1.761, 3.592, 5.5], [1.761, 7.185, 5.5], [-3.631, 3.592, 6.444], [-3.631, 7.185, 6.444], [3.556, 7.185, 6.444], [-0.037, 3.592, 6.444], [-0.037, 7.185, 6.444], [-3.624, 5.389, 7.387], [-3.624, 8.982, 7.387], [-0.031, 1.795, 7.387], [-0.031, 5.389, 7.387], [-0.031, 8.982, 7.387], [-1.818, 3.592, 8.101], [-1.818, 7.186, 8.101], [-5.412, 3.592, 8.101], [1.775, 3.592, 8.101], [1.775, 7.186, 8.101], [-1.796, 5.389, 9.085], [-1.796, 8.983, 9.085], [-5.389, 5.389, 9.085], [1.798, 5.389, 9.085], [-1.796, 1.796, 9.085], [-3.594, 5.39, 10.118], [-3.594, 8.984, 10.118], [-0.0, 1.797, 10.118], [-0.0, 5.39, 10.118], [-3.594, 1.797, 10.118], [-1.787, 3.603, 10.84], [-1.805, 7.194, 10.708], [-5.395, 3.596, 10.742], [1.803, 3.599, 10.719], [1.791, 7.164, 10.864], [-3.609, 3.585, 11.723], [-3.591, 7.223, 11.706], [-3.577, 10.833, 11.75], [0.05, 3.649, 11.711], [-0.064, 7.143, 11.706], [-3.649, 5.404, 12.701], [-3.51, 9.023, 12.748], [0.028, 1.872, 12.762], [-0.121, 5.386, 12.757], [0.001, 8.933, 12.72], [-1.997, 3.57, 13.792], [-1.875, 7.125, 13.362], [-5.355, 3.619, 13.35], [1.884, 3.737, 13.363], [2.035, 7.217, 13.79], [-1.759, 5.416, 14.504], [-1.686, 8.954, 14.142], [-5.365, 5.476, 14.142], [1.978, 5.393, 14.585], [-1.723, 1.814, 14.75], [-3.762, 5.513, 15.362], [-3.254, 8.973, 15.412], [0.236, 2.363, 15.335], [0.088, 5.42, 15.292], [-0.109, 8.485, 15.329], [-0.216, 7.923, 17.1], [1.575, 11.368, 17.536], [-2.726, 9.007, 17.233], [-0.698, 12.662, 17.185], [-5.016, 10.291, 17.543], [-3.219, 13.736, 17.091], [1.874, 9.032, 17.626], [0.077, 5.436, 17.356], [-0.6, 10.253, 17.679], [-2.212, 6.641, 17.619], [-2.832, 11.416, 17.679], [-4.821, 7.826, 17.611], [0.675, 9.641, 19.606], [-1.101, 6.008, 19.56], [-1.723, 10.823, 19.645], [-3.519, 7.229, 19.556], [-4.12, 12.005, 19.608], [-5.937, 8.448, 19.558], [0.939, 7.252, 19.551], [2.804, 10.797, 19.547], [-1.418, 8.427, 19.503], [0.372, 12.045, 19.55], [-3.816, 9.6, 19.549], [-2.022, 13.22, 19.5], [-0.226, 7.825, 21.642], [1.571, 11.418, 21.642], [-2.622, 9.022, 21.642], [-0.825, 12.616, 21.642], [-5.017, 10.22, 21.642], [-3.22, 13.814, 21.642], [1.87, 9.022, 21.642], [0.074, 5.429, 21.642], [-0.525, 10.22, 21.642], [-2.322, 6.627, 21.642], [-2.921, 11.418, 21.642], [-4.718, 7.825, 21.642], [0.673, 9.621, 23.663], [-1.124, 6.028, 23.663], [-1.723, 10.819, 23.663], [-3.52, 7.226, 23.663], [-4.119, 12.017, 23.663], [-5.916, 8.424, 23.663], [0.972, 7.226, 23.663], [2.769, 10.819, 23.663], [-1.424, 8.424, 23.663], [0.373, 12.017, 23.663], [-3.819, 9.621, 23.663], [-2.022, 13.215, 23.663]]}, "structure_relaxed_by_DFT": {"cell_angstrom": [[3.593, 7.187, 0.0], [-7.187, 3.593, 0.0], [0.0, 0.0, 29.163]], "elements": ["O", "O", "O", "O", "O", "Zr", "Zr", "Zr", "Zr", "Zr", "O", "O", "O", "O", "O", "O", "O", "O", "O", "O", "Zr", "Zr", "Zr", "Zr", "Zr", "O", "O", "O", "O", "O", "O", "O", "O", "O", "O", "Zr", "Zr", "Zr", "Zr", "Zr", "O", "O", "O", "O", "O", "O", "O", "O", "O", "O", "Zr", "Zr", "Zr", "Zr", "Zr", "O", "O", "O", "O", "O", "Al", "Al", "Al", "Al", "Al", "Al", "Ni", "Ni", "Ni", "Ni", "Ni", "Ni", "Al", "Al", "Al", "Al", "Al", "Al", "Ni", "Ni", "Ni", "Ni", "Ni", "Ni", "Al", "Al", "Al", "Al", "Al", "Al", "Ni", "Ni", "Ni", "Ni", "Ni", "Ni", "Al", "Al", "Al", "Al", "Al", "Al", "Ni", "Ni", "Ni", "Ni", "Ni", "Ni"], "positions_angstrom": [[-1.832, 3.592, 5.5], [-1.832, 7.185, 5.5], [-5.426, 3.592, 5.5], [1.761, 3.592, 5.5], [1.761, 7.185, 5.5], [-3.631, 3.592, 6.444], [-3.631, 7.185, 6.444], [3.556, 7.185, 6.444], [-0.037, 3.592, 6.444], [-0.037, 7.185, 6.444], [-3.624, 5.389, 7.387], [-3.624, 8.982, 7.387], [-0.031, 1.795, 7.387], [-0.031, 5.389, 7.387], [-0.031, 8.982, 7.387], [-1.818, 3.592, 8.101], [-1.818, 7.186, 8.101], [-5.412, 3.592, 8.101], [1.775, 3.592, 8.101], [1.775, 7.186, 8.101], [-1.796, 5.389, 9.085], [-1.796, 8.983, 9.085], [-5.389, 5.389, 9.085], [1.798, 5.389, 9.085], [-1.796, 1.796, 9.085], [-3.594, 5.39, 10.118], [-3.594, 8.984, 10.118], [0.0, 1.797, 10.118], [0.0, 5.39, 10.118], [-3.594, 1.797, 10.118], [-1.784, 3.602, 10.799], [-1.801, 7.184, 10.682], [-5.39, 3.596, 10.725], [1.801, 3.604, 10.693], [1.793, 7.169, 10.816], [-3.597, 3.591, 11.747], [-3.591, 7.208, 11.729], [-3.582, 10.814, 11.765], [0.053, 3.64, 11.725], [-0.061, 7.141, 11.715], [-3.678, 5.403, 12.685], [-3.467, 9.004, 12.713], [0.034, 1.86, 12.733], [-0.068, 5.386, 12.725], [0.007, 8.935, 12.703], [-2.005, 3.592, 13.689], [-1.846, 7.112, 13.326], [-5.356, 3.615, 13.357], [1.883, 3.719, 13.339], [2.054, 7.191, 13.696], [-1.774, 5.42, 14.501], [-1.686, 8.949, 14.162], [-5.386, 5.461, 14.19], [1.96, 5.376, 14.563], [-1.742, 1.806, 14.638], [-3.743, 5.59, 15.314], [-3.277, 8.868, 15.363], [0.166, 2.442, 15.253], [0.078, 5.413, 15.256], [-0.081, 8.397, 15.263], [-0.216, 7.923, 17.061], [1.559, 11.358, 17.46], [-2.732, 8.984, 17.179], [-0.712, 12.669, 17.138], [-5.012, 10.294, 17.463], [-3.237, 13.715, 17.044], [1.864, 9.028, 17.533], [0.068, 5.429, 17.289], [-0.615, 10.258, 17.577], [-2.205, 6.628, 17.544], [-2.824, 11.396, 17.572], [-4.848, 7.828, 17.532], [0.671, 9.642, 19.513], [-1.102, 6.009, 19.484], [-1.724, 10.826, 19.555], [-3.523, 7.232, 19.454], [-4.117, 12.01, 19.51], [-5.938, 8.454, 19.482], [0.932, 7.259, 19.458], [2.81, 10.799, 19.447], [-1.42, 8.426, 19.424], [0.364, 12.046, 19.471], [-3.814, 9.605, 19.466], [-2.027, 13.224, 19.432], [-0.226, 7.833, 21.557], [1.571, 11.426, 21.557], [-2.621, 9.03, 21.557], [-0.825, 12.624, 21.557], [-5.017, 10.228, 21.557], [-3.22, 13.822, 21.557], [1.87, 9.03, 21.557], [0.074, 5.437, 21.557], [-0.525, 10.228, 21.557], [-2.322, 6.635, 21.557], [-2.921, 11.426, 21.557], [-4.718, 7.833, 21.557], [0.673, 9.629, 23.577], [-1.124, 6.036, 23.577], [-1.723, 10.827, 23.577], [-3.52, 7.234, 23.577], [-4.119, 12.025, 23.577], [-5.915, 8.432, 23.577], [0.972, 7.234, 23.577], [2.769, 10.827, 23.577], [-1.424, 8.432, 23.577], [0.373, 12.025, 23.577], [-3.819, 9.629, 23.577], [-2.022, 13.223, 23.577]]}, "run_times": ["search of a film's placings with PET-MAD (108 atoms): 103 s on 16 vCPUs (AMD EPYC).", "r²SCAN+rVV10 relaxation of a slab, 5 runs (48 to 108 atoms): 35 to 316 s each on 16 vCPUs (AMD EPYC, Intel Xeon).", "r²SCAN+rVV10 levels of a slab (108 atoms): 43 s on 16 vCPUs (AMD EPYC)."]}